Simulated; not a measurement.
{"title": "Infrared bands before and after a step. First ligand exchange, on amorphous HfO₂ with 6.7 OH per nm²: SiMe₃(NMe₂) binds at O–H and loses NMe₂ as HNMe₂", "sort": "first ligand exchange", "process": "Steps of this sort occur in an inhibitor's adsorption for area-selective deposition. These molecules and this surface are one of many combinations that were calculated for comparison, and need not be a working process.", "equation": "O–H* + SiMe₃(NMe₂) → O–SiMe₃* + HNMe₂", "notation": "A star marks what is bound to the surface. Me is methyl and NMe₂ is dimethylamido.", "surface": "amorphous HfO₂ with 6.7 OH per nm²", "molecules": ["SiMe₃(NMe₂), (dimethylamino)trimethylsilane (DMATMS)", "HNMe₂, dimethylamine"], "series": [{"series": "on several surfaces: SiMe₃(NMe₂) binds at X–H and loses NMe₂ as HNMe₂", "what_changes": "the surface", "here": "amorphous HfO₂ with 6.7 OH per nm²"}], "method": {"structures": "The slab was cut from a glass that the learned potential PET-MAD-S 1.6 quenched from the melt, and that r²SCAN+rVV10 relaxed to zero stress. Its lower part is held, and carries three split water molecules. That potential placed the water, and annealed the slab, and r²SCAN+rVV10 then chose among several forms. This is one patch of 1.2 nm² of one glass, whose sites differ from each other and from other patches'. A learned potential (or in a few steps a rule) proposed the step's product, and r²SCAN+rVV10 in our DFT code relaxed it and the surface before the step. Lower forms may exist. The periodic cell is 11.05 by 10.82 Å at 92°, with about 10 Å of vacuum along z. For this record each method relaxed all but the 49 held atoms again, in that same cell, by our quasi-Newton optimiser on VASP's forces, to 0.015 eV/Å unless a doubt says otherwise.", "dft": "Plane-wave PAW DFT in VASP 6.6.1, with a cutoff of 520 eV, the Γ point alone, Gaussian smearing of 0.01 eV, a dipole correction, and no spin unless a note says so. A value is r²SCAN+rVV10's unless it names another method.", "vibrations": "Each method's force constants are from central differences of its forces, at ±0.03 Å, or ±0.015 Å for an H on C, N, O, F or another H. Only the atoms whose positions are listed move: the added and the reacting groups, some other groups whose bond to H the step stretches, shortens or turns, and some of the atoms that hold them. The others are held in place, and atoms that a translation of the slab relates share their constants.", "bands": "A band gathers nearby modes with one assignment, and gives their summed intensity and their mean wavenumber, weighted by the intensities of r²SCAN+rVV10's modes. Another method's modes, and those with every moving H replaced by D, are matched by overlap, and left out where that is poor. Modes under 300 cm⁻¹ aren't given, nor the slab's own, nor most that are dark because like groups move out of phase. A band's coupling is the kinetic energy that the held neighbours would have as free masses, as a share of its own. It's stated from 4%, where the band is less sure, and the band is left out from 8%, or from 30% for a ligand's own motion. Some that are given still lie among the slab's own phonons, and would mix with them.", "assignments": "Our code makes the assignments, by each bond's share of the potential energy and the bends' kinetic energies. Shares are rough for bends, and for bonds in a ring or a bridge, so a name with a share under half is unsure too. “On” lists a group's bonded neighbours, and a dash says nothing of a bond's order. Symmetric and antisymmetric compare a bridge's bonds to like atoms, and otherwise the like bonds of the atom that is named first. A skeletal bend changes the directions of the named atom's bonds to heavy atoms. Its share is scaled down above 1100 cm⁻¹, where such motion is mostly recoil. A group is called hydrogen-bonded if its H points towards a C, N, O or F within 2.2 Å, and weakly so within 2.6 Å. Those limits are 2.3 and 2.9 Å for a heavier chalcogen or halogen, and 1.8 and 2.05 Å for a hydride. A force constant is the Cartesian one between the bond's two atoms, along the bond, and not a valence one.", "intensities": "An intensity is the usual double-harmonic one, per mole of cells, for only the named directions of the field. The normal one is from the slope of the whole cell's dipole, so it includes the slab's screening, and is that for a field in the vacuum. That slope is found from the forces in fields of ±0.1 V/Å in PBEsol, and otherwise from the displacements. The in-plane one sums both directions, from PBEsol's Born charges by perturbation theory, with no dipole correction. These are rough on so few k-points, and what their sum misses zero by is taken off the slab's own heavy atoms.", "anharmonicity": "“With anharmonicity” is an estimate for stretches of H, which takes each bond as a Morse oscillator whose exponent is from DFT's forces at ±0.06 Å, with one exponent for all of a carbon's H. It's rough for hydrogen-bonded groups."}, "known_errors": ["Against 27 measured bands of groups on oxides and nitrides, mostly as powders or films, r²SCAN+rVV10's wavenumbers (with anharmonicity for stretches of H, and otherwise harmonic) are a median 1.5% off, or 27 cm⁻¹, with 11 too high. 25 are within 6%, and the worst is 9% off. Of 24 differences of 20 cm⁻¹ or more between like bands, 19 have the right sign, and their median error is 60%. 2 more measured bands couldn't be matched with a calculated one. 1 hadn't finished, and couldn't turn the verdict. That missed our marks, which were a median of 2.5%, nine in ten within 6%, four signs in five, and differences to 50%.", "Intensities weren't checked on surfaces. In 21 measured bands of 8 small gases, r²SCAN+rVV10's are a median 18% off, and lie between 0.7 and 1.6 times the measured ones, which are themselves unsure by 10 to 20%.", "The former's intensities of over 10 km/mol changed by a median of under 1% (at most 87%).", "The former's intensities of over 10 km/mol changed by a median 3% (at most 25%).", "Wavenumbers are unscaled, and are for this one structure at rest, with its periodic images moving in phase. Overtones, Fermi resonances, line widths, temperature, other conformers and sites, and coupling to groups that are held are all left out."], "before_the_step": {"moving_atoms": "HfH₃O₃", "modes_given": "7 of 21", "bands": [{"assignment": "O–H stretch of OH on two Hf", "at": "O72", "modes": 1, "harmonic_per_cm": {"r²SCAN+rVV10": 3856, "rev-vdW-DF2": 3724, "PBEsol": 3752}, "with_anharmonicity_per_cm": 3669, "harmonic_with_D_per_cm": 2808, "bond_Å": {"r²SCAN+rVV10": 0.958, "rev-vdW-DF2": 0.969, "PBEsol": 0.969}, "force_constant_eV_per_Å2": 51.0}, {"assignment": "O–H stretch of OH on Hf", "at": "O103", "modes": 1, "harmonic_per_cm": {"r²SCAN+rVV10": 3841, "rev-vdW-DF2": 3721, "PBEsol": 3747}, "with_anharmonicity_per_cm": 3654, "harmonic_with_D_per_cm": 2796, "bond_Å": {"r²SCAN+rVV10": 0.959, "rev-vdW-DF2": 0.969, "PBEsol": 0.969}, "force_constant_eV_per_Å2": 50.8}, {"assignment": "O–H stretch of hydrogen-bonded OH on two Hf", "at": "O77", "modes": 1, "harmonic_per_cm": {"r²SCAN+rVV10": 3528, "rev-vdW-DF2": 3329, "PBEsol": 3332}, "with_anharmonicity_per_cm": 3313, "harmonic_with_D_per_cm": 2570, "bond_Å": {"r²SCAN+rVV10": 0.978, "rev-vdW-DF2": 0.993, "PBEsol": 0.994}, "force_constant_eV_per_Å2": 43.0, "hydrogen_bond": "2.18 Å from H to O"}, {"assignment": "bend of OH on two Hf", "at": "O77", "modes": 1, "harmonic_per_cm": {"r²SCAN+rVV10": 919, "rev-vdW-DF2": 929, "PBEsol": 927}, "harmonic_with_D_per_cm": 686}, {"assignment": "bend of OH on two Hf", "at": "O72", "modes": 1, "harmonic_per_cm": {"r²SCAN+rVV10": 769, "rev-vdW-DF2": 763, "PBEsol": 747}, "harmonic_with_D_per_cm": 590, "normal_intensity_km_per_mol": {"r²SCAN+rVV10": 0.9, "rev-vdW-DF2": 1.1, "PBEsol": 9.4}}, {"assignment": "bend of OH on two Hf", "at": "O77", "modes": 1, "harmonic_per_cm": {"r²SCAN+rVV10": 721, "rev-vdW-DF2": 741, "PBEsol": 743}, "harmonic_with_D_per_cm": 526}, {"assignment": "bend of OH on Hf", "at": "O103", "share_percent": 39, "mixed_with": "Hf–O stretch of OH on Hf (38%); bend of OH on two Hf (16%)", "coupling_percent": 4, "modes": 1, "harmonic_per_cm": {"r²SCAN+rVV10": 546, "rev-vdW-DF2": 529, "PBEsol": 529}}], "strongest_left_out_for_their_coupling": ["Hf–O stretch of OH on Hf", "torsion of OH on Hf", "antisymmetric Hf–O stretch of OH on two Hf", "Hf–O stretch of OH on two Hf"], "positions_Å": "Hf55 4.19 4.67 15.54; O72 5.05 2.80 16.35; O77 6.55 -0.12 15.45; H99 5.43 2.81 17.23; O103 4.91 5.53 17.23; H104 5.66 5.20 17.73; H105 6.46 -1.05 15.74"}, "after_the_step": {"moving_atoms": "HfSiC₃H₁₁O₃", "modes_given": "33 of 57", "bands": [{"assignment": "O–H stretch of weakly hydrogen-bonded OH on two Hf", "at": "O72", "modes": 1, "harmonic_per_cm": {"r²SCAN+rVV10": 3802, "rev-vdW-DF2": 3677, "PBEsol": 3647}, "with_anharmonicity_per_cm": 3608, "harmonic_with_D_per_cm": 2768, "bond_Å": {"r²SCAN+rVV10": 0.961, "rev-vdW-DF2": 0.971, "PBEsol": 0.974}, "force_constant_eV_per_Å2": 49.5, "hydrogen_bond": "2.45 Å from H to C"}, {"assignment": "O–H stretch of hydrogen-bonded OH on two Hf", "at": "O77", "modes": 1, "harmonic_per_cm": {"r²SCAN+rVV10": 3449, "rev-vdW-DF2": 3253, "PBEsol": 3230}, "with_anharmonicity_per_cm": 3221, "harmonic_with_D_per_cm": 2513, "bond_Å": {"r²SCAN+rVV10": 0.982, "rev-vdW-DF2": 0.997, "PBEsol": 1.0}, "force_constant_eV_per_Å2": 41.2, "hydrogen_bond": "2.04 Å from H to O"}, {"assignment": "antisymmetric C–H stretch of CH₃ on Si", "at": "C107 C111 C115", "modes": 6, "harmonic_per_cm": {"r²SCAN+rVV10": 3083, "rev-vdW-DF2": 2997, "PBEsol": 3024}, "range_per_cm": [3068, 3096], "by_field_per_cm": {"normal": 3077, "in_plane": 3088}, "with_anharmonicity_per_cm": 2955, "harmonic_with_D_per_cm": 2279, "normal_intensity_km_per_mol": {"r²SCAN+rVV10": 30, "rev-vdW-DF2": 30, "PBEsol": 23}, "in_plane_intensity_km_per_mol": {"PBEsol": 30}, "bond_Å": {"r²SCAN+rVV10": 1.095, "rev-vdW-DF2": 1.104, "PBEsol": 1.105}, "force_constant_eV_per_Å2": 29.8}, {"assignment": "symmetric C–H stretch of CH₃ on Si", "at": "C107 C111 C115", "modes": 3, "harmonic_per_cm": {"r²SCAN+rVV10": 3000, "rev-vdW-DF2": 2921, "PBEsol": 2935}, "range_per_cm": [2994, 3009], "with_anharmonicity_per_cm": 2872, "harmonic_with_D_per_cm": 2156, "normal_intensity_km_per_mol": {"r²SCAN+rVV10": 3.2, "rev-vdW-DF2": 3.3, "PBEsol": 3.3}, "in_plane_intensity_km_per_mol": {"PBEsol": 21}, "bond_Å": {"r²SCAN+rVV10": 1.095, "rev-vdW-DF2": 1.104, "PBEsol": 1.105}, "force_constant_eV_per_Å2": 29.7}, {"assignment": "antisymmetric deformation of CH₃ on Si", "at": "C107 C111 C115", "modes": 6, "harmonic_per_cm": {"r²SCAN+rVV10": 1452, "rev-vdW-DF2": 1411, "PBEsol": 1388}, "range_per_cm": [1435, 1465], "harmonic_with_D_per_cm": 1048, "normal_intensity_km_per_mol": {"r²SCAN+rVV10": 3.2, "rev-vdW-DF2": 2.9, "PBEsol": 8.7}, "in_plane_intensity_km_per_mol": {"PBEsol": 11}}, {"assignment": "umbrella of CH₃ on Si", "at": "C107 C111 C115", "modes": 3, "harmonic_per_cm": {"r²SCAN+rVV10": 1259, "rev-vdW-DF2": 1233, "PBEsol": 1205}, "range_per_cm": [1249, 1269], "by_field_per_cm": {"normal": 1265, "in_plane": 1256}, "harmonic_with_D_per_cm": 1001, "normal_intensity_km_per_mol": {"r²SCAN+rVV10": 35, "rev-vdW-DF2": 30, "PBEsol": 34}, "in_plane_intensity_km_per_mol": {"PBEsol": 110}}, {"assignment": "Si–O stretch of O on Hf and Si", "at": "O103", "share_percent": 76, "modes": 1, "harmonic_per_cm": {"r²SCAN+rVV10": 962, "rev-vdW-DF2": 925, "PBEsol": 953}, "harmonic_with_D_per_cm": 950, "bond_Å": {"r²SCAN+rVV10": 1.634, "rev-vdW-DF2": 1.65, "PBEsol": 1.643}, "force_constant_eV_per_Å2": 24.5}, {"assignment": "bend of OH on two Hf", "at": "O77", "modes": 1, "harmonic_per_cm": {"r²SCAN+rVV10": 950, "rev-vdW-DF2": 959, "PBEsol": 967}, "harmonic_with_D_per_cm": 705, "normal_intensity_km_per_mol": {"r²SCAN+rVV10": 0.3, "rev-vdW-DF2": 7.7, "PBEsol": 20}}, {"assignment": "rock of CH₃ on Si", "at": "C107 C111 C115", "share_percent": 76, "modes": 3, "harmonic_per_cm": {"r²SCAN+rVV10": 844, "rev-vdW-DF2": 826, "PBEsol": 819}, "range_per_cm": [840, 851], "harmonic_with_D_per_cm": 724, "normal_intensity_km_per_mol": {"r²SCAN+rVV10": 38, "rev-vdW-DF2": 31, "PBEsol": 25}, "in_plane_intensity_km_per_mol": {"PBEsol": 210}}, {"assignment": "bend of OH on two Hf", "at": "O72 O77", "share_percent": 73, "mixed_with": "rock of CH₃ on Si (21%)", "modes": 2, "harmonic_per_cm": {"r²SCAN+rVV10": 769, "rev-vdW-DF2": 770, "PBEsol": 771}, "range_per_cm": [753, 779], "by_field_per_cm": {"normal": 761, "in_plane": 771}, "harmonic_with_D_per_cm": 592}, {"assignment": "rock of CH₃ on Si", "at": "C107 C111 C115", "share_percent": 55, "mixed_with": "antisymmetric Si–C stretch of CH₃ on Si (19%); bend of OH on two Hf (17%)", "modes": 2, "harmonic_per_cm": {"r²SCAN+rVV10": 742, "rev-vdW-DF2": 728, "PBEsol": 712}, "range_per_cm": [739, 749], "harmonic_with_D_per_cm": 601}, {"assignment": "antisymmetric Si–C stretch of CH₃ on Si", "at": "C107 C111 C115", "share_percent": 58, "mixed_with": "rock of CH₃ on Si (39%)", "modes": 2, "harmonic_per_cm": {"r²SCAN+rVV10": 677, "rev-vdW-DF2": 660, "PBEsol": 654}, "range_per_cm": [674, 683], "harmonic_with_D_per_cm": 553, "in_plane_intensity_km_per_mol": {"PBEsol": 1.0}, "bond_Å": {"r²SCAN+rVV10": 1.873, "rev-vdW-DF2": 1.884, "PBEsol": 1.877}, "force_constant_eV_per_Å2": 14.4}, {"assignment": "rock of CH₃ on Si", "at": "C107 C111 C115", "modes": 1, "harmonic_per_cm": {"r²SCAN+rVV10": 664, "rev-vdW-DF2": 651, "PBEsol": 631}, "harmonic_with_D_per_cm": 500, "normal_intensity_km_per_mol": {"r²SCAN+rVV10": 0.0, "rev-vdW-DF2": 0.0, "PBEsol": 0.3}, "in_plane_intensity_km_per_mol": {"PBEsol": 1.7}}, {"assignment": "symmetric Si–C stretch of CH₃ on Si", "at": "C107 C111 C115", "modes": 1, "harmonic_per_cm": {"r²SCAN+rVV10": 624, "rev-vdW-DF2": 604, "PBEsol": 610}, "harmonic_with_D_per_cm": 546, "normal_intensity_km_per_mol": {"r²SCAN+rVV10": 0.7, "rev-vdW-DF2": 0.5, "PBEsol": 0.3}, "bond_Å": {"r²SCAN+rVV10": 1.875, "rev-vdW-DF2": 1.886, "PBEsol": 1.879}, "force_constant_eV_per_Å2": 14.3}], "strongest_left_out_for_their_coupling": ["antisymmetric Hf–O stretch of OH on two Hf", "Hf–O stretch of OH on two Hf", "Hf–O stretch of O on Hf and Si", "skeletal bend at Si on three C and O"], "positions_Å": "Hf55 4.20 4.65 15.55; O72 5.01 2.77 16.35; O77 6.54 -0.13 15.43; H99 5.36 2.81 17.25; O103 5.02 5.42 17.22; H105 6.45 -1.08 15.68; Si106 6.29 5.29 18.24; C107 6.41 6.83 19.28; H108 5.50 6.98 19.87; H109 7.25 6.79 19.97; H110 6.54 7.71 18.64; C111 6.05 3.80 19.37; H112 6.68 3.90 20.26; H113 6.33 2.84 18.92; H114 5.01 3.73 19.72; C115 7.89 5.04 17.30; H116 8.69 4.68 17.96; H117 8.25 5.98 16.86; H118 7.77 4.31 16.49"}, "difference_spectrum": {"about": "r²SCAN+rVV10's harmonic spectrum of the moving groups alone, after the step less before, for a field along the normal, with Gaussian lines 20 cm⁻¹ wide at half height. These are its largest peaks above 1030 cm⁻¹ that come from the bands given, each as the km/mol of one line of the same height. A band that only shifts makes a loss beside a gain, though one of the two can be too low or too weak to be listed. Gases aren't included. Nor are any groups that were held, whose intensities can change by as much or more, as an adsorbate screens or turns them.", "peaks": [{"per_cm": 3855, "mostly": "O–H stretch of OH on two Hf"}, {"per_cm": 3802, "mostly": "O–H stretch of weakly hydrogen-bonded OH on two Hf"}, {"per_cm": 3528, "mostly": "O–H stretch of hydrogen-bonded OH on two Hf"}, {"per_cm": 3449, "mostly": "O–H stretch of hydrogen-bonded OH on two Hf"}, {"per_cm": 3071, "gain": 19, "mostly": "antisymmetric C–H stretch of CH₃ on Si"}, {"per_cm": 3007, "gain": 2.7, "mostly": "symmetric C–H stretch of CH₃ on Si"}, {"per_cm": 1460, "gain": 1.7, "mostly": "antisymmetric deformation of CH₃ on Si"}, {"per_cm": 1269, "gain": 29, "mostly": "umbrella of CH₃ on Si"}], "held_groups": "By PBEsol's forces in fields of ±0.1 V/Å, and with each bond as a local mode, the held bonds' stretches' summed normal intensity goes from 359 to 375 km/mol for 5 O–H."}, "run_times": ["r²SCAN+rVV10 relaxation in VASP, after a rough warm-up in PBEsol, 2 runs (105 to 117 atoms): 1,947 to 3,030 s each on 32 vCPUs (AMD EPYC).", "r²SCAN+rVV10 force constants and dipole derivatives by finite differences in VASP, after a rough warm-up in PBEsol, 10 runs (105 to 117 atoms): 2,448 to 7,544 s each on 32 vCPUs (AMD EPYC, Intel Xeon).", "rev-vdW-DF2 relaxation in VASP, after a rough warm-up in PBEsol, 2 runs (105 to 117 atoms): 3,043 to 4,489 s each on 16 vCPUs (AMD EPYC).", "rev-vdW-DF2 force constants and dipole derivatives by finite differences in VASP, after a rough warm-up in PBEsol, 8 runs (105 to 117 atoms): 1,565 to 7,271 s each on 16 vCPUs (AMD EPYC, Intel Xeon).", "PBEsol relaxation in VASP, after a rough warm-up in PBEsol, 2 runs (105 to 117 atoms): 1,474 to 4,006 s each on 16 vCPUs (AMD EPYC).", "PBEsol force constants and dipole derivatives by finite differences in VASP, after a rough warm-up in PBEsol, 8 runs (105 to 117 atoms): 851 to 7,311 s each on 16 vCPUs (AMD EPYC, Intel Xeon).", "PBEsol Born charges by perturbation theory in VASP, after a rough warm-up in PBEsol, 2 runs (105 to 117 atoms): 2,926 to 5,059 s each on 16 vCPUs (AMD EPYC).", "PBEsol forces in two fields along the normal in VASP, after a rough warm-up in PBEsol, 2 runs (105 to 117 atoms): 536 to 785 s each on 16 vCPUs (AMD EPYC)."]}